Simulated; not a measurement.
{"formula": "TaO2", "space_group": "I4_1/amd", "property": "orbital make-up of the electronic states", "method": {"name": "r²SCAN, with Löwdin's projections of the states", "program": "our DFT code", "known_error": "In our tests on 61 crystals, our DFT code and VASP agreed within 0.05 eV on a centre and 1 point on a share nine times in ten, but another choice of orbitals often changes a share by 10 to 60% of itself, and typically moves a centre by 0.1 eV, or by 0.3 for an early metal's d and 0.7 for a metal's p."}, "notes": ["Our DFT code projects the states on free atoms' orbitals, made orthogonal by Löwdin's method, and our own script averages over energy, so counts and shares are approximate.", "A shell's centre is the mean energy of the middle 80% of its filled states, over all its element's atoms, and its marks are the means around their 10% and 90% points. Its count includes its share of the bonds, so a formally empty shell has one too.", "What a shell has below the lowest energy that is counted, as in the 2s bands of N, O and F, is left out, so its count can be short.", "Energies are from the Fermi level, and states are counted down to −12 eV. A shell may have gaps between its marks, so its centre is a mean and needn't be a level. Weight in a distant band can pull a mark far out, and the centre too.", "Densities of states are of both spins, and are converged to about 5%, except beside narrow peaks and in dips. Those at the Fermi level are averaged over about 0.1 eV, so beside a steep edge they take in its tail.", "The rest of the states lies in shells that aren't named, such as most elements' outer s, or in no orbital, as between the atoms. Most metals' empty p shells aren't projected on, so their neighbours' counts and shares take in part of that weight.", "These states are calculated without spin–orbit coupling, which would split Ta 5d."], "structure": {"origin_choice": 2, "cell": {"a": 4.012, "c": 8.752}, "sites": [["Ta", "4a", 0, 0.75, 0.125], ["O", "8e", 0, 0.25, 0.12]], "relaxed_in": "r²SCAN", "starting_structure": "a calculated one from the Alexandria database"}, "values": {"filled_shells": {"Ta 5d": {"electrons_per_atom": 2.8, "centre_eV": -5.48, "lower_mark_eV": -8.6, "upper_mark_eV": -0.5}, "O 2p": {"electrons_per_atom": 4.9, "centre_eV": -6.18, "lower_mark_eV": -8.4, "upper_mark_eV": -4.3}}, "states_at_the_fermi_level_per_eV_per_atom": 0.21, "mean_states_per_eV_per_atom_in_ranges_from_the_fermi_level": {"−1.5 to 0 eV": 0.22, "−0.3 to 0 eV": 0.22, "0 to 0.3 eV": 0.21, "0 to 1.5 eV": 0.24}, "shares_at_the_fermi_level_percent": {"Ta 5d": 78, "O 2p": 19, "the rest": 3}, "states_at_the_fermi_level_per_eV_per_atom_of_its_element": {"Ta 5d": 0.5, "O 2p": 0.061}}, "ground_state": {"method": "r²SCAN", "program": "our DFT code", "energy_above_hull_meV_per_atom": 113, "magnetic_order": "none"}, "notes_on_the_results": {"notes": ["Within 1.5 eV of the Fermi level the density of states, per eV and atom and averaged over about 0.1 eV, is highest (0.32) at the upper end of that range. Within 1.5 eV of the Fermi level it is lowest (0.051) at the lower end of that range.", "The remaining notes are on the crystal's structure and ground state.", "Another structure of this formula, in space group I4_1/a, lies 73 meV per atom below the crystal."]}, "run_times": {"this_property": ["Our DFT code, r²SCAN single point with density of states (6 atoms, 10×10×10 k-mesh, 18×18×18 k-mesh for the density of states): 29 s on 4 vCPUs (AMD EPYC)."]}}